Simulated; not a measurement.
{"formula": "Hf3ZrO8", "space_group": "I-42m", "property": "point defect", "of": {"defect": "Ho on Zr's site"}, "method": {"name": "r²SCAN supercell at one k-point, searched from several starting structures in PBEsol, relaxed in VASP, given its energies by single points in our DFT code, corrected for its size, and set against HSE06's band edges, with VASP's changes of energy in a larger supercell of 144 atoms, with the 4f electrons of Ho held in the core, as many as Ho³⁺ has", "program": "VASP 6.6.1 for the supercells' structures, with our DFT code for their energies, our DFT code for the band edges and the permittivity, and pydefect 0.10.1 for the correction", "known_error": "This sort of defect wasn't checked systematically, but donors' levels deeper than 0.1 eV were 0.4 eV from measured ones on average, and anion vacancies' 0.6 eV; any level at which the 4f shell of Ho gains or loses an electron is missing, and so is any charge that needs one; formation energies were 0.5 eV off for Schottky and Frenkel pairs, nearly all in halides, and a like calculation of neutral oxygen vacancies was 0.8 eV off; those tests had no larger supercell. All those tests but the oxygen vacancies' had VASP's energies for the supercells, and not our DFT code's. The cells weren't relaxed again in our DFT code, which would usually change the energies only slightly."}, "notes": ["Charges from +1 to −1 were calculated, in a supercell of 60 atoms whose images lie 9.6 Å apart. There, at one mean-value k-point, away from Γ, VASP relaxed eleven defect structures with PBEsol, and then, with r²SCAN, the best at each charge that the defect held. A relaxation stops, often at its first step in the second functional, once it is predicted to gain under 4 meV more in the first or 8 meV in the second, and that gain is counted. One that runs out of steps may have up to 50 meV left. The size correction (after Kumagai and Oba) uses a static permittivity of 17 to 129 by axis.", "The 4f electrons of Ho are held in the core, so any band edge, level or trapping that they would bring is left out.", "This Ho has no valence electron left to give once the defect's charge is −1, so at +1 the further holes are on the host's atoms, some of which may have formed a new bond. Only the nearest neighbours are listed, so longer bonds may be left out. HSE06 often makes so wide a gap too narrow, by a few tenths of an eV or, in the widest, by over 2 eV, so levels may lie further from one edge or both than is given, and one just inside the true gap may be missed. The edges' error also passes into the formation energies of charged states, and of those with a shallow or localised carrier.", "The remaining notes are on the crystal's structure and ground state.", "The gap in r²SCAN is typically 20 to 30% too narrow, by our tests."], "caution": "Some of these results are doubtful; see the notes after them.", "structure": {"cell": {"a": 5.067, "c": 10.419}, "sites": [["Hf", "2a", 0, 0, 0], ["Hf", "4d", 0, 0.5, 0.25], ["Zr", "2b", 0, 0, 0.5], ["O", "8i", 0.2487, 0.2487, 0.0985], ["O", "8i", 0.2498, 0.2498, 0.3478]], "relaxed_in": "r²SCAN", "starting_structure": "an ordered model of a disordered alloy, made by putting other elements into a structure from the Materials Project or the Crystallography Open Database and relaxing it with the learned potential PET-OMat"}, "values": {"host_band_gap_eV": 6.15, "stable_charges": [1, -1], "transition_levels": [{"charges": "+1/-1", "above_valence_band_eV": 1.13, "below_conduction_band_eV": 5.02}], "formation_energy_with_fermi_level_at_valence_band_top_eV": {"+1": null, "-1": 2.49}, "formation_energy_with_fermi_level_in_mid_gap_eV": -0.59, "growth_for_these_energies": {"favours_the_defect": "most", "chemical_potentials_from_elements_at_0_K_eV": {"Ho": -8.4, "Zr": -9.03}, "in_equilibrium_with": ["the phases into which the crystal would decompose, in its place", "O₂ gas at 1000 K and 1 bar", "solid HfO₂ from the Materials Project", "solid Ho₄Hf₃O₁₂ from our own calculations"]}}, "ground_state": {"method": "r²SCAN", "program": "our DFT code", "energy_above_hull_meV_per_atom": 43, "magnetic_order": "none"}, "notes_on_the_results": {"notes": ["Aligned by the mean electrostatic potential, HSE06's valence-band top lies 0.68 eV below r²SCAN's, and its conduction-band bottom 0.45 eV above r²SCAN's, whose gap is 5.02 eV with the supercell's settings. These values leave out spin–orbit coupling, which hardly changes the ground state's gap. Unless it is said below, a deep level stays put while those edges move, so its depth changes by that edge's shift.", "The formation energies and levels are from single points in our DFT code with r²SCAN, at the same k-point, on the structures that VASP relaxed: the perfect cell's and the defect's at charges of +1, 0 and −1, and also as the trapped hole distorts it. The elements' energies are our DFT code's too, as the chemical potentials are. The structures, the spins, the orbitals that decide which states count, the changes in the larger supercell and the relaxation that follows a capture are VASP's. So are r²SCAN's own gap and band edges above. Our DFT code holds the 4f electrons of Ho in the core too, with an f projector that was set by agreement with VASP.", "With r²SCAN, VASP also relaxed the states that are stable or nearly so in a larger supercell, of 144 atoms whose images lie 11.9 Å apart, and corrected them likewise. That changed their energies by −0.17 eV at +1, −0.12 eV at 0, −0.02 eV at 0 with the hole trapped and +0.01 eV at −1. The results include those changes, while the structures, the relaxation that follows a capture and any other state's energy are the first cell's. Counting from the valence-band top, the first cell alone gave (+1/−1) at 1.04 eV.", "The level (+1/−1) takes more than one electron at once (negative U), and there the charge 0 lies 0.26 eV higher with its hole self-trapped (and its self-interaction taken out).", "At a charge of −1, it has 8 O at 2.21 to 2.42 Å, where Zr had 8 O at 2.07 to 2.39 Å. At a charge of +1, it has 7 O at 2.14 to 2.38 Å, where Zr had 8 O at 2.07 to 2.39 Å (of which 1 O is now 2.68 Å away), and lies 0.3 Å off the site, and one O atom has moved 1.3 Å off its site.", "These energies put the crystal 43 meV per atom above its competing phases of other formulas, so it is taken as level with them, which narrows the chemical potentials' range or fixes them.", "The following capture's numbers are only for information, and aren't settled, since one of its two states is never stable. At a charge of 0 the defect can capture an electron from the conduction-band bottom, which frees 5.28 eV. The atoms then move, by 3.6 amu^½ Å in mass-weighted distance, and give 1.51 eV to phonons, so the emission peaks at 3.77 eV. Of that relaxation, 0.41 eV is the correction for the cell's size, mostly for the ions' polarisation beyond it. The motion and its forces are only those within the cell. By the forces that set off that motion, the phonons' mean energy is 54 meV, and so the Huang–Rhys factor is 28. That makes the band 0.67 eV wide at half its height in the cold, and 0.76 eV at 300 K. The two states' parabolas cross 2.4 eV up, which is the classical barrier to capture without light. Any error in HSE06's gap passes into these energies. This capture is at the level (0/−1), 0.87 eV above the valence-band top and 5.28 eV below the conduction-band bottom. That isn't among the levels above, since the state at a charge of 0 misses being stable by 0.26 eV where it comes nearest. In that state the hole traps itself. It is shared by two O, which close from 2.58 to 2.24 Å and hold 41% and 34% of its orbital.", "With the Fermi level at the valence-band top, the formation energy is 1.62 eV at a charge of 0. By these runs that charge is never stable.", "O₂ is taken as no richer than at 1000 K and 1 bar, and all else is at 0 K. With the Fermi level less than 3.67 eV below the conduction-band bottom its energy is below zero, so it would form until it had pushed the Fermi level back.", "With two or more holes, this defect may have a lower structure than the search found, since two O atoms can then bond, and not every pair was tried. So the values that this is likeliest to change aren't given, and the others are for the structures that were found."]}, "run_times": {"this_property": ["Our DFT code, HSE06 single point with band energies (12 atoms, 75 k-points, bands at 6 k-points): 74 s on 16 vCPUs (AMD EPYC).", "Our DFT code, r²SCAN single point with band energies, 2 runs (12 atoms, 147 k-points): 9 s (bands at 4 k-points) and 13 s (bands at 15 k-points) on 4 vCPUs.", "Our DFT code, r²SCAN DFPT Γ-point phonons, permittivity and Born charges with their ground state (12 atoms, 75 k-points, further k-points of its own for the field's response): 20 s on 16 vCPUs (AMD EPYC).", "pydefect, finite-size charge corrections, 20 runs: 2 to 6 s each on 4 vCPUs, summing to 53 s.", "Our DFT code, r²SCAN single point, 4 runs (60 atoms, 1 k-point): from 16 s (charged cell) to 29 s (spin-polarised) on 16 vCPUs (Intel Xeon), summing to 79 s.", "Our DFT code, r²SCAN single point (60 atoms, 1 k-point): 22 s on 4 vCPUs (Intel Xeon).", "Its runs, timed or not, include those on the perfect crystal, and any on an element, but not those behind its hull of competing phases."]}}